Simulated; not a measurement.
{"formula": "Cs2NaTiF6", "space_group": "C2/m", "property": "relaxed structure and formation energy", "method": {"name": "r²SCAN+U (U = 1.4 eV on Ti)", "program": "dft", "known_error": "On oxides and halides with a U in our tests, it missed measured formation enthalpies by 0.03 eV per atom and volumes by 1% on average. Its competing phases and elements may have used any of our builds. Put on one zero, their energies agreed within 0.13 meV per atom in nine of ten, but about one magnetic run in fifty ended in another state."}, "notes": ["A learned potential took the relaxation's first steps, and DFT finished it. No distortion of lower symmetry was looked for, except any that an order of spins or orbitals brings, so the crystal may be unstable against one.", "The hull is built from a list of measured and predicted phases of these elements, in the same method. Most of those were relaxed by a learned potential and then loosely by DFT, which in a few left the potential's cell as it was.", "The energies of the metals with a U, and of O₂, F₂ and Cl₂, each have a shift that is fitted to measured formation enthalpies.", "In our tests on fluorides of Cr and Co, the method favoured the metal's higher valence by about 0.2 eV per metal atom, which bears on the energy above the hull.", "A label such as Cs1 counts that element's sites, in the structure's order.", "The formation energy is relative to bcc Cs, bcc Na, Ti's fitted energy and F₂'s fitted energy.", "In our tests on five chlorides and bromides, the gap in r²SCAN with a U was up to 1.5 eV too narrow. We have tested no fluoride, whose gap may be several eV too narrow.", "r²SCAN+U can choose the wrong magnetic order, or give one to a crystal that really has none.", "A U can give moments to a compound with one d electron that really has none, as it does the metal SrVO₃, and VO₂, whose ions really pair.", "With a U, an order of the d orbitals can distort a crystal far more than it really does."], "caution": "Some of these results are doubtful; see the notes after them.", "structure": {"cell": {"a": 10.856, "b": 6.289, "c": 15.175, "beta": 90.34}, "sites": [["Cs", "4i", 0.0056, 0, 0.7512], ["Cs", "4i", 0.3302, 0, 0.3966], ["Cs", "4i", 0.3333, 0, 0.0889], ["Na", "2a", 0, 0, 0], ["Na", "4i", 0.3371, 0, 0.6437], ["Ti", "2c", 0, 0, 0.5], ["Ti", "4i", 0.3363, 0, 0.8401], ["F", "4i", 0.1549, 0, 0.5738], ["F", "4i", 0.1825, 0, 0.9142], ["F", "4i", 0.4817, 0, 0.7581], ["F", "8j", 0.0729, 0.2283, 0.4274], ["F", "8j", 0.0912, 0.2681, 0.0889], ["F", "8j", 0.2338, 0.2829, 0.2403]], "relaxed_in": "r²SCAN+U (U = 1.4 eV on Ti)", "before_relaxation": {"source": "a measured one from the Crystallography Open Database", "space_group": "P-3m1", "cell": {"a": 6.288, "c": 15.309}, "sites": [["Cs", "2c", 0, 0, 0.2479], ["Cs", "2d", "1/3", "2/3", 0.0891], ["Cs", "2d", "1/3", "2/3", 0.3941], ["Na", "1a", 0, 0, 0], ["Na", "2d", "1/3", "2/3", 0.6413], ["Ti", "1b", 0, 0, 0.5], ["Ti", "2d", "1/3", "2/3", 0.8397], ["F", "6i", 0.1496, 0.8504, 0.5734], ["F", "6i", 0.1837, 0.8163, 0.9122], ["F", "6i", 0.4759, 0.5241, 0.7593]]}}, "values": {"formation_energy_eV_per_atom": -3.367, "energy_above_hull_meV_per_atom": 0, "band_gap_eV": 1.95, "gap_is_direct": true, "least_direct_gap_eV": 1.95, "density_g_per_cm3": 4.33, "volume_Å3_per_atom": 17.27, "magnetic_order": "ferromagnetic", "kind_of_order_is_decided_in_this_method": false, "net_moment_μB_per_formula_unit": 1.0, "dimensions_of_bonding": 3, "is_polar": false, "nearest_neighbours_Å": {"Ti–F": 1.97, "Na–F": 2.24, "Cs–F": 3.06}, "neighbours": {"Cs1 and Cs3": "12 F at 3.06 to 3.18 Å", "Cs2": "12 F at 3.12 to 3.34 Å [CsF₁₂ cuboctahedron]", "Na1": "6 F (4 at 2.37 and 2 at 2.38 Å) [NaF₆ octahedron]", "Na2": "6 F at 2.24 to 2.36 Å [NaF₆ octahedron, angles 71 to 99°]", "Ti1 and Ti2": "6 F at 1.97 to 2.02 Å [TiF₆ octahedron, angles 85 to 95°]", "F1, F2, F3, F4, F5 and F6": "1 Ti at 1.97 to 2.02 Å, 1 Na at 2.24 to 2.38 Å and 4 Cs at 3.06 to 3.34 Å"}, "shortest_distances_of_other_pairs_Å": {"Na–Ti": 2.98, "Cs–Na": 3.67, "Cs–Ti": 3.74}, "lowest_mixture_of_other_formulas": [{"formula": "Cs2TiF5", "space_group": "Pmmm", "share_of_atoms": 0.8, "formation_energy_eV_per_atom": -3.424, "structure_is_from": "Alexandria"}, {"formula": "NaF", "space_group": "Fm-3m", "share_of_atoms": 0.2, "formation_energy_eV_per_atom": -2.962, "structure_is_from": "the Materials Project"}], "energy_above_that_mixture_meV_per_atom": -36}, "measured": ["Measured at an unlisted temperature, in space group P-3m1: a = 6.288 Å and c = 15.309 Å (Becker and Hoppe, Zeitschrift für anorganische und allgemeine Chemie 579, 16, 1989; COD 1539647). The relaxed volume is 1.2% smaller. The relaxed crystal is less symmetric than the measured one: its cell's shape differs by strains of up to 0.6%, and its atoms are displaced by up to 0.07 Å.", "Measured on Cs2NaTiF6 (P-3m1): volume 17.47 Å³/atom (diffraction)."], "notes_on_the_results": {"notes": ["The lowest orders that were compared lie within 1 meV per magnetic atom of each other, so in this method the crystal would order only below about 10 K, if at all, unless other pairs of spins couple more strongly.", "The crystal's relaxation began in space group P-3m1 with 30 atoms in the primitive cell, and didn't keep that symmetry.", "Through its 6 F, Na1 shares corners with 6 Ti. Through its 6 F, Na2 shares a face with 1 Ti, and corners with 3 Ti. Through its 6 F, Ti1 shares corners with 6 Na. Through its 6 F, Ti2 shares a face with 1 Na, and corners with 3 Na. That count leaves out Cs.", "No other structure of this formula was found to lie lower.", "The magnetic order is undecided, since the lowest states are too close to rank with confidence.", "Occupations of the d shells' natural orbitals, out of 1 for each spin, with U = 1.4 eV on Ti: Ti1, majority 0.99, 0.19, 0.17, 0.10 × 2 and minority 0.17 × 2, 0.09 × 2, 0.07; Ti2, majority 0.99, 0.19, 0.17, 0.10 × 2 and minority 0.18, 0.17, 0.09 × 2, 0.07.", "The electrons with a U may settle in several states, and this is the lowest that a search found in this cell. The orbitals with a U have less symmetry than the starting structure, and the atoms were free to follow.", "The band gap is direct, at the zone-boundary point k = (1, 0, 0). Both edges of the gap belong to the majority spin. Here k is in the reciprocal axes of the conventional cell."]}, "run_times": {"relaxation_and_ground_state": ["The learned potential PET-MAD, first guess at the structure, which DFT may not use (30 atoms): 16 s on 4 vCPUs (Intel Xeon).", "r²SCAN+U single point, 23 runs (spin-polarised): from 12 s (30 atoms, 36 k-points) to 59 s (60 atoms, 36 k-points) on 16 vCPUs, summing to 8.7 min.", "r²SCAN+U single point, 3 runs (30 atoms, light settings): from 15 s to 16 s (both of those: 9 k-points, spin-polarised) on 4 vCPUs (AMD EPYC), summing to 47 s.", "r²SCAN+U search for the lowest filling of the orbitals, 3 runs (30 atoms, 9 k-points, spin-polarised, light settings): 30 s to 8.1 min each on 4 vCPUs (AMD EPYC), summing to 14 min.", "r²SCAN+U relaxation, 6 runs (30 atoms, spin-polarised): from 36 s (24 k-points, 5 steps) to 74 s (72 k-points, 2 steps) on 16 vCPUs (AMD EPYC), summing to 4.8 min.", "r²SCAN+U single point with band energies, 2 runs (30 atoms, 72 k-points, spin-polarised): 21 s (bands at 5 k-points) and 34 s (bands at 49 k-points) on 16 vCPUs (AMD EPYC).", "Together these used 4.9 vCPU-hours."]}}